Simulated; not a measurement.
{"formula": "InHf3N2", "space_group": "P6_3/mmc", "property": "band gap", "method": {"name": "HSE06, without phonons or spin–orbit coupling, but for the values that name the coupling", "program": "dft", "known_error": "In our tests HSE06 closed several narrow gaps, of up to 0.3 eV, and an optical one of 0.75 eV. A zero can also be false where the real crystal has a lower symmetry."}, "notes": ["The calculation keeps the crystal's symmetry, so it could miss a gap that needs orbitals or charges to order, or atoms to pair."], "values": {"band_gap_eV": 0.0, "band_gap_with_spin_orbit_eV": 0.0}, "structure": {"cell": {"a": 3.201, "c": 20.257}, "sites": [["In", "2b", 0, 0, 0.25], ["Hf", "2a", 0, 0, 0], ["Hf", "4f", "1/3", "2/3", 0.1287], ["N", "4f", "1/3", "2/3", 0.5632]], "relaxed_in": "r²SCAN", "starting_structure": "a calculated one from the Open Quantum Materials Database"}, "ground_state": {"method": "r²SCAN", "program": "dft", "energy_above_hull_meV_per_atom": 27, "band_gap_eV": 0.0, "band_gap_with_spin_orbit_eV": 0.0, "magnetic_order": "none"}, "notes_on_the_results": {"notes": ["When HSE06 is made self-consistent with spin–orbit coupling, there is still no gap."]}, "run_times": {"this_property": ["HSE06 single point with band energies (12 atoms, 162 k-points, bands at 9 k-points): 3.0 min on 16 vCPUs (AMD EPYC).", "r²SCAN+SOC single point with band energies (12 atoms, 200 k-points, with a search for the band edges over many further k-points): 30 s on 16 vCPUs (AMD EPYC).", "HSE06+SOC single point with band energies (12 atoms, 162 k-points, bands at 3 k-points): 12 min on 32 vCPUs (AMD EPYC).", "Together these used 7.2 vCPU-hours."]}}